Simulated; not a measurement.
{"formula": "Li2AgCrF8", "space_group": "Cmmm", "property": "relaxed structure and formation energy", "method": {"name": "r²SCAN+U (U = 1 eV on Cr)", "program": "dft", "known_error": "On oxides and halides with a U in our tests, it missed measured formation enthalpies by 0.03 eV per atom and volumes by 1% on average. Its competing phases and elements may have used any of our builds. Put on one zero, their energies agreed within 0.13 meV per atom in nine of ten, but about one magnetic run in fifty ended in another state."}, "notes": ["A learned potential took the relaxation's first steps, and DFT finished it. No distortion of lower symmetry was looked for, except any that an order of spins or orbitals brings, so the crystal may be unstable against one.", "The hull is built from a list of measured and predicted phases of these elements, in the same method. Most of those were relaxed by a learned potential and then loosely by DFT, which in a few left the potential's cell as it was.", "The energies of the metals with a U, and of O₂, F₂ and Cl₂, each have a shift that is fitted to measured formation enthalpies.", "In our tests on fluorides of Cr and Co, the method favoured the metal's higher valence by about 0.2 eV per metal atom, which bears on the energy above the hull.", "A label such as F1 counts that element's sites, in the structure's order.", "The formation energy is relative to bcc Li, fcc Ag, Cr's fitted energy and F₂'s fitted energy.", "Our list of phases has no other structure of this formula, so none was compared.", "Its gap is called direct or indirect in the zone of the magnetic cell, which is twice as large as the crystal's primitive cell and folds its bands.", "r²SCAN+U can choose the wrong magnetic order, or give one to a crystal that really has none."], "caution": "Some of these results are doubtful; see the notes after them.", "structure": {"cell": {"a": 6.48, "b": 6.424, "c": 6.605}, "sites": [["Li", "4k", 0, 0, 0.2361], ["Ag", "2b", 0.5, 0, 0], ["Cr", "2c", 0.5, 0, 0.5], ["F", "4g", 0.1879, 0, 0], ["F", "4h", 0.2231, 0, 0.5], ["F", "8n", 0, 0.3022, 0.2977]], "relaxed_in": "r²SCAN+U (U = 1 eV on Cr)", "before_relaxation": {"source": "a calculated one from the Alexandria database", "space_group": "Cmmm", "cell": {"a": 6.597, "b": 6.639, "c": 6.701}, "sites": [["Li", "4k", 0, 0, 0.24], ["Ag", "2b", 0.5, 0, 0], ["Cr", "2c", 0.5, 0, 0.5], ["F", "4g", 0.1875, 0, 0], ["F", "4h", 0.2225, 0, 0.5], ["F", "8n", 0, 0.3025, 0.2984]]}}, "values": {"formation_energy_eV_per_atom": -2.513, "energy_above_hull_meV_per_atom": 33, "band_gap_eV": 0.58, "gap_is_direct": true, "least_direct_gap_eV": 0.58, "density_g_per_cm3": 3.93, "volume_Å3_per_atom": 11.46, "magnetic_order": "antiferromagnetic", "kind_of_order_is_decided_in_this_method": true, "net_moment_μB_per_formula_unit": 0.0, "dimensions_of_bonding": 3, "is_polar": false, "nearest_neighbours_Å": {"Cr–F": 1.79, "Li–F": 1.98, "Ag–F": 2.02}, "neighbours": {"Li": "6 F (4 at 1.98 and 2 at 2.26 Å) [LiF₆ octahedron, uneven bonds, angles 76 to 102°]", "Ag": "6 F (2 at 2.02 and 4 at 2.34 Å, the nearest two 180° apart)", "Cr": "6 F (2 at 1.79 and 4 at 1.84 Å) [CrF₆ octahedron]", "F1": "2 Li at 1.98 Å and 1 Ag at 2.02 Å", "F2": "1 Cr at 1.79 Å and 2 Li at 2.26 Å", "F3": "1 Cr at 1.84 Å, 1 Li at 1.98 Å and 1 Ag at 2.34 Å"}, "shortest_distances_of_other_pairs_Å": {"Li–Li": 3.12, "Ag–Cr": 3.3, "Li–Ag": 3.57, "Li–Cr": 3.65}, "lowest_mixture_of_other_formulas": [{"formula": "Li2CrF6", "space_group": "P2_1/c", "share_of_atoms": 0.75, "formation_energy_eV_per_atom": -2.948, "structure_is_from": "the Materials Project"}, {"formula": "AgF2", "space_group": "Pbca", "share_of_atoms": 0.25, "formation_energy_eV_per_atom": -1.342, "structure_is_from": "the Materials Project"}], "energy_above_that_mixture_meV_per_atom": 33}, "notes_on_the_results": {"notes": ["Through its 6 F, Li shares edges with 2 Li, and corners with 4 Ag and 4 Cr. Through its 6 F, Ag shares edges with 2 Cr, and corners with 8 Li. Through its 6 F, Cr shares edges with 2 Ag, and corners with 8 Li.", "Occupations of the d shells' natural orbitals, out of 1 for each spin, with U = 1 eV on Cr: Cr, majority 0.97, 0.96, 0.35, 0.32, 0.29 and minority 0.29, 0.27, 0.19, 0.15, 0.14.", "The electrons with a U may settle in several states, and this is the lowest that a search found in this cell.", "The crystal has moments on Ag, which has no U, and in our tests on such compounds the gap in r²SCAN+U was typically a third of HSE06's."]}, "run_times": {"relaxation_and_ground_state": ["The learned potential PET-OMat, first guess at the structure, which DFT may not use (12 atoms): 7 s on 4 vCPUs (AMD EPYC).", "r²SCAN+U single point, 22 runs: from 9 s (12 atoms, 96 k-points, light settings) to 33 s (24 atoms, 50 k-points, spin-polarised, light settings) on 4 vCPUs, summing to 6.7 min.", "r²SCAN+U single point, 6 runs (24 atoms, spin-polarised): from 8 s (48 k-points, light settings) to 25 s (140 k-points) on 16 vCPUs (Intel Xeon), summing to 78 s.", "r²SCAN+U search for the lowest filling of the orbitals, 2 runs (spin-polarised, light settings): 19 s (24 atoms, 18 k-points) and 53 s (12 atoms, 32 k-points) on 4 vCPUs (Intel Xeon).", "r²SCAN+U relaxation, 2 runs (spin-polarised): 15 s (12 atoms, 256 k-points, 8 steps) and 17 s (24 atoms, 72 k-points, 5 steps) on 16 vCPUs (Intel Xeon).", "r²SCAN+U single point with band energies, 2 runs (24 atoms, 140 k-points, spin-polarised): 28 s (bands at 41 k-points) and 35 s (bands at 162 k-points) on 16 vCPUs (Intel Xeon).", "Together these used 78 vCPU-minutes."]}}